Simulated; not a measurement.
{"formula": "NaCoF3", "space_group": "Pnma", "property": "Bader charges", "method": {"name": "r²SCAN+U (U = 2.3 eV on Co), with Bader's analysis of the density", "program": "our DFT code", "known_error": "In our tests on over 100 crystals, our DFT code's and VASP's mean charges of an element differed by 0.01 e in the median, and by about 0.3 e at most, in perchlorates, where our DFT code's match a calculation with all the electrons."}, "notes": ["A Bader charge is not an oxidation state: in a salt it's usually smaller, and in an alloy it also counts how the atoms share the space.", "Our own script averages the atoms' charges, and gives any maximum of the density on a bond between two like atoms of a non-metal or metalloid to those atoms.", "The remaining notes are on the crystal's structure and ground state.", "In our tests on five chlorides and bromides, the gap in r²SCAN with a U was up to 1.5 eV too narrow. We have tested no fluoride, whose gap may be several eV too narrow.", "r²SCAN+U can choose the wrong magnetic order, or give one to a crystal that really has none."], "values": {"mean_charges_e": {"Na": 0.91, "Co": 1.54, "F": -0.82}, "mean_basin_volumes_Å3": {"Na": 8.1, "Co": 9.1, "F": 13.8}}, "structure": {"cell": {"a": 5.612, "b": 7.722, "c": 5.406}, "sites": [["Na", "4c", 0.0615, 0.25, 0.4858], ["Co", "4a", 0, 0, 0], ["F", "4c", 0.4549, 0.25, 0.6135], ["F", "8d", 0.1971, 0.5568, 0.6931]], "relaxed_in": "r²SCAN+U (U = 2.3 eV on Co)", "starting_structure": "a measured one from the Crystallography Open Database"}, "ground_state": {"method": "r²SCAN+U", "program": "our DFT code", "energy_above_hull_meV_per_atom": 0, "magnetic_order": "antiferromagnetic"}, "run_times": {"this_property": ["Our DFT code, r²SCAN+U single point with Bader charges (20 atoms, 180 k-points, spin-polarised): 38 s on 16 vCPUs (AMD EPYC)."]}}